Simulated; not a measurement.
{"formula": "Ag3SiSe4", "space_group": "Pmn2_1", "property": "plasma frequency and Fermi velocity", "method": {"name": "r²SCAN+rVV10", "program": "The DFT code and BoltzTraP2 26.3.1", "known_error": "In our tests on 28 metals, its plasma frequencies missed the measured ones by 13% in the median and were mostly too high, most of all in the magnets Fe and FeSn, at 1.7 and 2.6 times the measured."}, "notes": ["BoltzTraP2 interpolated the bands from 250 irreducible k-points. The sums over the Fermi surface are at 300 K, without spin–orbit coupling. The plasma frequency is Drude's, unscreened. All electrons are taken to have one mean free path λ, which isn't calculated. Correlations that make electrons heavier are left out."], "caution": "The crystal's structure or ground state is in some doubt; see the notes after the results.", "values": {"plasma_frequency_eV": 1.49, "rms_fermi_velocity_1e5_m_per_s": 1.84, "resistivity_times_mean_free_path_1e-16_ohm_m2": 43.0, "lowest_plasma_frequency_eV": 0.87, "highest_plasma_frequency_eV": 1.96, "resistivity_times_mean_free_path_along_best_axis_1e-16_ohm_m2": 25.3, "resistivity_times_mean_free_path_along_worst_axis_1e-16_ohm_m2": 109}, "structure": {"cell": {"a": 7.83, "b": 7.346, "c": 6.595}, "sites": [["Ag", "2a", 0, 0.1689, 0], ["Ag", "4b", 0.2052, 0.2658, 0.3695], ["Si", "2a", 0, 0.7979, 0.4066], ["Se", "2a", 0, 0.0702, 0.5773], ["Se", "2a", 0, 0.8188, 0.0601], ["Se", "4b", 0.2273, 0.6273, 0.5042]], "relaxed_in": "r²SCAN+rVV10", "starting_structure": "a calculated one from the Alexandria database"}, "ground_state": {"method": "r²SCAN+rVV10", "program": "dft", "energy_above_hull_meV_per_atom": 43, "magnetic_order": "none"}, "notes_on_the_results": {"notes": ["The plasma frequency is 1.96 eV along a, 1.43 along c and 0.87 along b, with a root mean square of 1.49. On their own k-mesh, these sums have 0.60 states per eV and atom at the Fermi level.", "The resistivity times λ is 25.3 × 10⁻¹⁶ Ω m² along a, 47.3 along c and 109 along b, with a harmonic mean of 43.0.", "The remaining notes are on the crystal's structure and ground state.", "The crystal's relaxation moved far from the starting structure."]}, "run_times": {"this_property": ["r²SCAN+rVV10 single point with band energies, 5 runs (16 atoms, 120 k-points): from 56 s (bands at 320 k-points) to 94 s (bands at 250 k-points) on 16 vCPUs, summing to 5.7 min.", "BoltzTraP2, band interpolation and Boltzmann transport, 3 runs (16 atoms, 6 bands): from 2 s (45 irreducible k-points) to 2 s (250 irreducible k-points) on 4 vCPUs (Intel Xeon), summing to 6 s.", "Together these used 91 vCPU-minutes."]}}